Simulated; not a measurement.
{"material": "amorphous Al₆₄Hf₃₆ oxide", "nominal_atomic_percent": {"Al": 23.88, "Hf": 13.43, "O": 62.69}, "how_its_cells_were_made": "The learned potential PET-MAD-S 1.6 cooled 6 melts of about 100 atoms (starting temperature 4100 to 4300 K) at 89 to 95 K/ps, with its pressure corrected to DFT's, to 45% of their starting temperature, and then to 300 K in a few ps. VASP, in r²SCAN+rVV10 without spin, then relaxed each glass's atoms and volume at 0 K. Springs kept the hot anions from pairing. So fast a quench leaves more disorder than a real glass has, and the composition may really crystallise or unmix.", "cell": "Number 3 of 6. One cell's values scatter about the glass's.", "atoms_in_the_cell": {"Al": 24, "Hf": 13, "O": 62}, "structure": {"method": "A learned potential's quench, last relaxed in r²SCAN+rVV10 by our DFT code.", "cubic_cell_side_angstrom": 10.423, "positions_angstrom": {"Al": [[9.53, 9.38, 0.95], [5.3, 4.22, 9.8], [9.44, 5.1, 9.7], [4.2, 6.94, 0.74], [9.61, 7.4, 6.17], [1.07, 1.39, 5.32], [8.96, 10.13, 4.17], [6.76, 10.32, 0.51], [2.03, 0.65, 8.23], [8.9, 2.92, 4.23], [8.95, 5.48, 2.21], [1.12, 9.57, 3.11], [9.46, 0.6, 7.13], [9.38, 3.73, 6.85], [4.81, 2.16, 1.78], [5.48, 10.31, 3.42], [4.95, 4.91, 2.0], [7.19, 6.09, 7.87], [10.33, 7.27, 3.68], [3.76, 7.04, 7.2], [5.1, 3.75, 7.18], [4.27, 0.89, 5.96], [7.01, 6.9, 0.12], [9.09, 8.55, 8.81]], "Hf": [[1.55, 1.63, 0.62], [7.13, 1.39, 8.54], [3.64, 9.84, 0.88], [6.93, 5.68, 4.8], [1.81, 5.23, 5.98], [6.7, 8.94, 5.74], [3.76, 7.55, 3.89], [9.02, 2.27, 1.38], [1.51, 7.59, 9.29], [4.78, 9.39, 8.37], [2.06, 4.17, 9.0], [3.99, 3.28, 4.46], [1.72, 4.43, 2.28]], "O": [[4.94, 1.65, 3.53], [7.81, 8.97, 0.71], [4.02, 5.28, 0.23], [8.74, 5.06, 8.05], [5.22, 2.37, 6.04], [1.57, 2.14, 9.01], [8.61, 1.38, 3.34], [8.44, 10.38, 5.88], [8.75, 10.22, 8.53], [9.55, 3.53, 0.0], [4.95, 8.39, 10.27], [8.26, 4.09, 5.42], [9.54, 8.46, 4.81], [8.79, 2.19, 7.58], [0.19, 6.24, 5.29], [3.99, 3.77, 8.61], [2.55, 5.98, 7.97], [0.73, 4.14, 7.3], [6.29, 5.65, 9.38], [1.72, 8.04, 3.67], [6.13, 5.18, 6.71], [3.7, 4.37, 6.15], [5.61, 0.38, 1.68], [7.66, 1.38, 0.14], [5.67, 0.28, 9.6], [2.05, 4.21, 4.27], [2.99, 8.38, 8.08], [0.68, 5.74, 9.67], [3.55, 6.14, 2.53], [2.63, 7.81, 0.52], [0.39, 0.24, 4.24], [3.62, 0.47, 7.52], [6.25, 3.12, 8.55], [0.8, 0.57, 6.94], [4.28, 9.06, 2.68], [1.96, 3.68, 0.47], [2.05, 0.0, 1.97], [0.64, 2.69, 2.24], [5.74, 3.5, 1.01], [7.84, 7.11, 6.35], [8.52, 5.98, 0.58], [8.39, 6.43, 3.56], [7.7, 7.53, 8.94], [2.8, 1.64, 5.19], [10.31, 7.9, 7.69], [4.82, 9.86, 5.1], [5.86, 6.51, 1.47], [10.27, 8.44, 10.12], [8.61, 3.84, 2.71], [3.67, 3.54, 2.43], [10.12, 0.63, 0.81], [5.58, 4.62, 3.75], [5.37, 7.8, 7.27], [5.71, 7.34, 4.64], [3.04, 6.9, 5.64], [7.1, 9.66, 3.88], [2.21, 10.16, 9.73], [10.23, 2.63, 5.37], [6.23, 10.33, 7.23], [0.26, 5.87, 2.47], [3.59, 1.48, 0.69], [10.0, 8.85, 2.51]]}}, "density": {"method": "The volume that VASP's r²SCAN+rVV10 gave after the learned potential's quench.", "known_error": "It was 4% from the measured density (root mean square) in 45 oxide glasses and dense films.", "g_per_cm3": 5.81}, "thermal_conductivity": {"method": "Calculated by the harmonic theory of Allen and Feldman, in r²SCAN+rVV10 without spin, by our plane-wave PAW DFT code. That relaxed the cell's atoms again at its volume, to 0.003 eV/Å, and found its force constants by perturbation theory, at 500 eV and Γ. They were interpolated to 4×4×4 wavevectors, with the long-ranged forces of the Born charges. A mode's diffusivity sums its couplings to the others by the heat flux, and we gave that sum's delta function a Gaussian's standard deviation of 1.4 meV, which is four spacings of the lower half of the modes. The modes have Bose–Einstein statistics, and the structure is frozen at every temperature. Anharmonicity, the long free paths of sound waves, any electrons' heat and a film's interfaces are left out.", "known_error": "It usually reads low, and it failed its check on films. For about 55 bulk oxide glasses at room temperature, it gave a median 0.8 of the measured value, and 0.65 to 1.1 for eight in ten. About a quarter of those were measured as diffusivities, which we multiplied by our own heat capacities. For 19 oxide and nitride films the median was 0.8 too, but that range was 0.5 to 1.6, and it predicted the changes between one laboratory's films no better than assuming none. In–Zn and In–Ga–Zn oxides read 0.45 to 0.75, and no oxide of Hf or Zr could be checked. Other temperatures are nearly unchecked, and the cold values can be much lower still, as Si₃N₄'s was at 100 K.", "at_300_k_w_per_m_k": 0.969, "along_x_y_and_z_at_300_k_w_per_m_k": [0.871, 0.945, 1.09], "by_temperature_w_per_m_k": {"100 K": 0.388, "150 K": 0.591, "200 K": 0.753, "250 K": 0.877, "300 K": 0.969, "400 K": 1.09, "500 K": 1.16, "600 K": 1.2}}, "dielectric_response": {"method": "Perturbation theory in r²SCAN+rVV10 by our DFT code, on a shifted 2×2×2 mesh, with the ions' part from the harmonic modes at Γ. One soft mode can dominate that part in a cell.", "known_error": "These weren't themselves checked against measurements. In 356 oxide cells both constants were a median 2% above those of a method in VASP, whose static constant erred by about 25% against measured oxides. That one was 1.6 to 1.8 times too high for five of nine films with much La or Zr, and only 0.4 to 0.6 of the four highest measured constants, those of Nb₂O₅, SrTa₂O₆, LaLuO₃ and a bismuth borate.", "electronic_dielectric_constant": 3.41, "static_dielectric_constant": 12.2, "mean_born_charges_e": {"Al": 2.89, "Hf": 4.69, "O": -2.1}}, "run_times": ["r²SCAN+rVV10 relaxation, perturbation theory with a field and Allen–Feldman sums in our DFT code (99 atoms): 591 s on 16 vCPUs (AMD EPYC)."]}